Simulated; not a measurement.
{"formula": "Ca3AsP2", "space_group": "P-62m", "property": "band gap", "method": {"name": "HSE06, without phonons or spin–orbit coupling, but for the values that name the coupling", "program": "dft"}, "notes": ["HSE06's band edges were sought on its k-mesh, at points where the ground state's bands lie at or near their edges, and where its own levels pointed to a narrower gap. So a place that symmetry doesn't fix is usually taken from those bands, and is only rough.", "Coordinates of k are in the reciprocal axes of the conventional cell."], "structure": {"cell": {"a": 7.698, "c": 5.757}, "sites": [["Ca", "3f", 0.3181, 0, 0], ["Ca", "3g", 0.641, 0, 0.5], ["As", "2e", 0, 0, 0.2858], ["P", "4h", "1/3", "2/3", 0.2012]], "relaxed_in": "r²SCAN+rVV10", "starting_structure": "a calculated one from the Open Quantum Materials Database"}, "values": {"band_gap_eV": 0.9, "gap_type": "indirect", "valence_top_at": "Γ", "conduction_bottom_at": "A", "least_direct_gap_eV": 1.74, "least_direct_gap_at": "near k = (0.33, 0, 0)", "band_gap_with_spin_orbit_eV": 0.86}, "ground_state": {"method": "r²SCAN+rVV10", "program": "dft", "energy_above_hull_meV_per_atom": 10, "band_gap_eV": 0.5, "magnetic_order": "none"}, "notes_on_the_results": {"notes": ["The gap with spin–orbit coupling is HSE06's, less the 0.04 eV that the coupling takes from the gap in r²SCAN on this structure."], "on_the_method": {"known_error": "In our tests on 27 semiconductors to which it gave under 1 eV, HSE06 missed the measured gap by 0.2 eV on average."}}, "run_times": {"this_property": ["HSE06 single point with band energies (12 atoms, 80 k-points, bands at 7 k-points): 56 s on 16 vCPUs (AMD EPYC).", "r²SCAN single point, 2 runs (12 atoms): 8 s (36 k-points) and 12 s (175 k-points) on 4 vCPUs.", "r²SCAN single point with band energies, 2 runs (12 atoms, 96 k-points): 24 s (bands at 69 k-points) and 30 s (bands at 16 k-points) on 4 vCPUs.", "r²SCAN+SOC single point with band energies (12 atoms, 80 k-points, with a search for the band edges over many further k-points): 39 s on 16 vCPUs (AMD EPYC).", "Together these used 30 vCPU-minutes.", "Of these, the runs added for a study of the band edges with spin–orbit coupling (methods run: r²SCAN, r²SCAN+SOC) used 15 vCPU-minutes.", "A calculation may also rest on runs that weren't added for it."]}}